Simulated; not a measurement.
{"formula": "CuCrV4O12", "space_group": "C2", "property": "refractive index and optical absorption", "method": {"name": "r²SCAN+U by independent particles, moved to HSE06's gap, without excitons, local fields, phonons or spin–orbit coupling", "program": "dft", "known_error": "We have no test on magnets, and in our tests on 54 other crystals with direct gaps over 1.2 eV, it missed the refractive index measured below the gap by 3% on average."}, "notes": ["The onsets share the error of HSE06's gap. In our tests on 44 magnetic insulators of 3d metals, HSE06 missed the measured gap, mostly an edge of absorption, by 0.7 eV on average, and was usually too wide.", "Coordinates of k are in the reciprocal axes of the conventional cell.", "The remaining notes are on the crystal's structure and ground state.", "r²SCAN binds monovalent Cu in oxides too weakly against divalent Cu and the metal, by about 0.1 eV for each Cu atom in our test against measurement. So it makes Cu₂O unstable against CuO and Cu, though the real one is stable.", "In our tests on oxides, the gap in r²SCAN with a U missed measured ones by 0.5 eV on average, and was about as often too wide as too narrow.", "r²SCAN+U can choose the wrong magnetic order, or give one to a crystal that really has none."], "caution": "Some of these results are doubtful; see the notes after them.", "values": {"refractive_index_at_long_wavelengths": 2.52, "electronic_permittivity": 6.36, "refractive_index_at_589_nm": 2.41, "refractive_index_at_589_nm_by_polarisation": {"along b": 2.13, "at 26° from c": 2.24, "at 46° from a": 2.89}, "birefringence_at_long_wavelengths": 0.361, "birefringence_at_589_nm": 0.759, "abbe_number": null, "onset_of_direct_absorption_at_1_per_μm_eV": 1.5, "onset_above_band_gap_eV": 0.09, "onset_of_direct_absorption_at_10_per_μm_eV": 1.64, "direct_absorption_at_589_nm_per_μm": 16, "efficiency_of_an_ideal_solar_cell_0.5_μm_thick_by_direct_absorption_percent": 29.6}, "structure": {"cell": {"a": 9.846, "b": 8.798, "c": 5.788, "beta": 110.06}, "sites": [["Cu", "2a", 0, 0.0016, 0], ["Cr", "2b", 0, 0.1724, 0.5], ["V", "4c", 0.1987, 0.5019, 0.4851], ["V", "4c", 0.208, 0.6852, 0.0015], ["O", "4c", 0.1083, 0.1688, 0.8624], ["O", "4c", 0.1198, 0.0089, 0.4262], ["O", "4c", 0.1302, 0.5874, 0.195], ["O", "4c", 0.1377, 0.323, 0.4676], ["O", "4c", 0.1474, 0.6077, 0.6985], ["O", "4c", 0.1561, 0.8627, 0.9869]], "relaxed_in": "r²SCAN+U (U = 1 eV on Cr and 1 eV on V)", "starting_structure": "a calculated one from the Alexandria database"}, "ground_state": {"method": "r²SCAN+U", "program": "dft", "energy_above_hull_meV_per_atom": 25, "magnetic_order": "ferromagnetic", "kind_of_order_is_decided_in_this_method": false}, "notes_on_the_results": {"notes": ["Every transition is moved up by 0.81 eV, which makes the least direct gap 1.50 eV, as in HSE06. The band gap in HSE06 is 1.41 eV, and without a phonon or the flip of a spin nothing is absorbed between the two.", "The transition across r²SCAN+U's least direct gap, at the zone-boundary point k = (0.5, 0.5, −0.5), is weak: its Kane energy 2|p|²/m is 0.03 eV, as a mean over polarisations. No transition at that point up to 3.0 eV higher has a mean Kane energy of 1 eV.", "The polarisations' onsets lie close together: their spread, from where one reaches 1 per μm to where all do, is 0.01 eV.", "Up to 9 eV, the mean ε₂, smoothed, has peaks of 4.3 at 2.0 eV, 6.2 at 5.2 eV and 4.8 at 7.8 eV.", "Light of 589 nm lies above the direct gap, so the index there is the real part of a complex one, which we haven't tested and which can change fast with the wavelength. The mean index doesn't rise from 656 nm to 486, where it is 2.85 and 2.41, so it has no Abbe number.", "Sunlight (AM1.5G) offers 32.3 mA/cm² above the band gap of 1.41 eV, of which a film 500 nm thick on a mirror, with no reflection at its front, absorbs 28.9 by direct transitions. With only the radiative loss of a perfect absorber with that gap, a film's efficiency would be 29.6%. That is as uncertain as the absorption near the edge.", "The shift exceeds the gap that it corrects, so the strength of the absorption near the edge is uncertain. Where that absorption is strong, the index is uncertain too, even at long wavelengths. In a magnet one shift for all transitions is crude, and those within an ion's own shell, which colour many such crystals, are missing.", "The remaining notes are on the crystal's structure and ground state.", "The magnetic order is undecided, since the lowest states are too close to rank with confidence.", "The gap depends on the order: in r²SCAN+U and on the same k-points, another state, with opposed spins and no net moment, has a gap that is 0.11 eV wider."]}, "run_times": {"this_property": ["HSE06 single point with band energies (18 atoms, 36 k-points, bands at 5 k-points, spin-polarised): 87 s on 16 vCPUs (AMD EPYC).", "r²SCAN+U single point with independent-particle optics, 2 runs (18 atoms, 168 k-points, spin-polarised): 69 s (1 k-point for the optics, 49 empty bands) and 8.3 min (77 empty bands) on 16 vCPUs (AMD EPYC).", "Together these used 2.9 vCPU-hours."]}}